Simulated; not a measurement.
{"formula": "Sb2SeS2", "space_group": "R-3m", "property": "large polarons", "method": {"name": "r²SCAN+rVV10, by Fröhlich's model and Feynman's solution of it, from the band masses, the Born charges and the vibrations at Γ, with the response to a field in r²SCAN", "program": "dft", "known_error": "In our tests on six simple semiconductors and halides, the electrons' coupling lay within 20% of the value that follows from measurements in five (listed by Devreese, arXiv:cond-mat/0004497) and was half of it in CuCl (whose measured phonon we took from memory), and holes, edges of d or f bands and compounds of Pb, Bi or Po weren't tested."}, "notes": ["Spin–orbit coupling is left out. Where an edge is made of the levels of Sb or Se, other than s levels, it can change that carrier's mass severalfold, and the other values change with the mass.", "Masses are in electron masses, at the polar phonons' energy from each band edge, and α is the Fröhlich coupling. The model leaves out short-range forces, which can trap a carrier whatever its α.", "Here k is in the reciprocal vectors of the cell that is given.", "The remaining notes are on the crystal's structure and ground state.", "Without spin–orbit coupling, a narrow gap in r²SCAN+rVV10 of a compound of Sb, Te, Hg or Tl can be too wide as well as too narrow.", "With spin–orbit coupling a gap in r²SCAN+rVV10 is usually too narrow, so it needn't be nearer the real one than the gap without."], "caution": "Some of these results are doubtful; see the notes after them.", "values": {"electron_frohlich_coupling": 0.662, "electron_polaron_binding_meV": 15, "electron_polaron_mass_m_e": 0.24, "hole_frohlich_coupling": null, "hole_polaron_binding_meV": null, "hole_polaron_mass_m_e": null, "mean_longitudinal_polar_phonon_meV": 25}, "structure": {"cell": {"a": 3.938, "c": 28.288}, "sites": [["Sb", "6c", 0, 0, 0.4013], ["Se", "3a", 0, 0, 0], ["S", "6c", 0, 0, 0.2158]], "relaxed_in": "r²SCAN+rVV10", "starting_structure": "a calculated one from the Open Quantum Materials Database"}, "ground_state": {"method": "r²SCAN+rVV10", "program": "dft", "energy_above_hull_meV_per_atom": 76, "magnetic_order": "none"}, "notes_on_the_results": {"notes": ["ε∞ is 17.35 and ε₀ is 194, and 1/ε∞ − 1/ε₀, as a mean over directions, is 0.0518. The longitudinal polar modes that screen most lie between 16 and 32 meV.", "Electrons, at Γ: the conductivity mass is 0.21, and α uses ⟨√m⟩² = 0.26. Summed over the polar modes, α is 0.66, and with a mean phonon of 23 meV the length √(ħ/2mω) is 25.4 Å. The polaron is bound by 15.4 meV, and its mass is 0.24. With the band's anisotropy, the coupling is taken to add to the polaron's mass as α = 0.82 would in a round band. By direction and band, the masses run from about 0.14 to 1.7 or more, so one mass stands for them only roughly.", "Holes, at Γ: the conductivity mass is 0.88, and α uses ⟨√m⟩² = 0.92. Summed over the polar modes, α is 1.16, and with a mean phonon of 25 meV the length √(ħ/2mω) is 12.9 Å. The polaron is bound by 29.5 meV, and its mass is 1.1. None of these numbers for the holes counts as a value, since in r²SCAN+rVV10 another valley at a point near k = (0.27, 0, 0.94), or a flat stretch of the band, lies within 0.05 eV of their edge, and the model leaves that out.", "With so narrow a calculated gap, ε∞ and a light band's mass can be far off, and the polarons' values with them."]}, "run_times": {"this_property": ["r²SCAN+rVV10 finite-difference Γ-point phonons with their ground state, 2 runs (5 atoms): 26 s (392 k-points) and 63 s (1,350 k-points) on 16 vCPUs (AMD EPYC).", "r²SCAN DFPT permittivity and Born charges with their ground state (5 atoms, 392 k-points, further k-points of its own for the field's response): 21 s on 16 vCPUs (AMD EPYC).", "r²SCAN+rVV10 single point with band energies, 2 runs (5 atoms, 242 k-points): 6 s (bands at 19 k-points) and 10 s (bands at 56 k-points) on 4 vCPUs (AMD EPYC).", "Together these used 30 vCPU-minutes."]}}